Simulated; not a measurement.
{"formula": "Ag3NbSe4", "space_group": "P-43m", "property": "electronic permittivity and Born charges", "method": {"name": "HSE06 perturbation theory, with the ions held, on the structure from r²SCAN+rVV10", "program": "dft", "known_error": "In our tests of HSE06 on 19 crystals without moments, the electronic permittivity was typically 2% from the measured one, and at worst 35% too low."}, "notes": ["The indices and the reflectance, at normal incidence, hold well below the gap and above the vibrations, and the polarisability is by Clausius and Mossotti's relation.", "Tensors have x along a and y in the plane of a and b, and a Born tensor is that of the atom at its site's listed position, with a row for each direction of the field.", "The structure's stability wasn't tested in HSE06.", "The remaining notes are on the crystal's structure and ground state.", "r²SCAN+rVV10 puts Cu's and Ag's filled d levels too high, so such a compound's gap is typically 0.6 to 1.1 eV too narrow, and can close."], "structure": {"cell": {"a": 6.126}, "sites": [["Ag", "3c", 0, 0.5, 0.5], ["Nb", "1b", 0.5, 0.5, 0.5], ["Se", "4e", 0.2658, 0.2658, 0.2658]], "relaxed_in": "r²SCAN+rVV10", "starting_structure": "a calculated one, made by putting other elements into a structure from the Materials Project or the Crystallography Open Database and relaxing it with the learned potential PET-OMat"}, "values": {"electronic_permittivity": 5.15, "refractive_index": 2.27, "principal_refractive_indices": [2.27, 2.27, 2.27], "birefringence": 0.0, "reflectance_below_the_gap": 0.151, "electronic_polarisability_Å3_per_formula_unit": 31.9, "electronic_permittivity_tensor": [[5.15, 0, 0], [0, 5.15, 0], [0, 0, 5.15]], "born_charges_e": [{"site": "Ag", "mean": 0.42, "tensor": [[0.43, 0, 0], [0, 0.41, 0], [0, 0, 0.41]]}, {"site": "Nb", "mean": 1.89}, {"site": "Se", "mean": -0.79, "tensor": [[-0.79, -0.49, -0.49], [-0.49, -0.79, -0.49], [-0.49, -0.49, -0.79]]}]}, "ground_state": {"method": "r²SCAN+rVV10", "program": "dft", "energy_above_hull_meV_per_atom": 23, "magnetic_order": "none"}, "run_times": {"this_property": ["HSE06 single point (8 atoms, 3×3×3 k-mesh): 10 s on 16 vCPUs (AMD EPYC).", "HSE06 DFPT permittivity and Born charges with their ground state (8 atoms, 3×3×3 k-mesh, further k-points of its own for the field's response): 59 s on 16 vCPUs (AMD EPYC).", "Together these used 18 vCPU-minutes."]}}